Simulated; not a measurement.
{"formula": "Sr2YPtO6", "space_group": "P2_1/c", "property": "magnetic moments under pressure", "method": {"name": "r²SCAN, from cells of slightly less and more volume with the shape and atoms relaxed, at 0 K", "program": "dft", "known_error": "In our tests of r²SCAN on three strongly magnetic metals, the net moment's fall with pressure was within 12% of the measured one in two of them, but three times too small in YFe₂, and in 29 crystals whose d ln m/d ln V was 1 or more, another meta-GGA found no magnetic order in half, and typically differed by a factor of two in the rest."}, "notes": ["The values leave out spin–orbit coupling.", "The remaining notes are on the crystal's structure and ground state.", "Without a U, r²SCAN can turn an insulating oxide or halide with moments into a metal.", "r²SCAN can give a metal moments that are too large, or that the real one lacks, and can choose the wrong order."], "caution": "The crystal's structure or ground state is in some doubt; see the notes after the results.", "values": {"log_moment_slope_with_log_volume": 0.1, "hydrostatic_bulk_modulus_GPa": 149}, "structure": {"cell": {"a": 5.785, "b": 5.818, "c": 9.995, "beta": 124.99}, "sites": [["Sr", "4e", 0.2585, 0.0339, 0.7508], ["Y", "2a", 0, 0, 0], ["Pt", "2d", 0.5, 0, 0.5], ["O", "4e", 0.1941, 0.0161, 0.2644], ["O", "4e", 0.2666, 0.7023, 0.0371], ["O", "4e", 0.3392, 0.2284, 0.0381]], "relaxed_in": "r²SCAN", "starting_structure": "a calculated one from the Alexandria database"}, "ground_state": {"method": "r²SCAN", "program": "dft", "energy_above_hull_meV_per_atom": 0, "magnetic_order": "ferromagnetic"}, "notes_on_the_results": {"notes": ["With 2% less and more volume (steps of 0.02 in ln V), and the shape and atoms relaxed, in the same magnetic order, the pressure changes by +3.12 and −2.85 GPa, which is a bulk modulus of 149 GPa. Each 1% of volume changes a by 0.31%, b by 0.36% and c by 0.32%, and the angles too.", "The integral of the spin density's size, which is 0.11 μB per atom, changes by −0.20% when squeezed and by +0.21% when stretched, so d ln m/d ln V is 0.10. The net moment doesn't change.", "The remaining notes are on the crystal's structure and ground state.", "The moments vanish in a run with spin–orbit coupling, so the magnetic order that is given may exist only without it."]}, "run_times": {"this_property": ["r²SCAN relaxation in a fixed cell, 7 runs (20 atoms, 350 k-points, spin-polarised): from 47 s (2 steps) to 2.7 min (4 steps) on 16 vCPUs (AMD EPYC), summing to 11 min."]}}